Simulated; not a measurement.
{"step": "SiCl3OH* → SiCl2OH* + Cl*", "face": "hexagonal MoSi₂(10-11)", "about": "Part of a network of reactions for the thermal atomic layer deposition of MoSi2 on itself. The slab was cut from the crystal at rev-vdW-DF2's lattice (a = 4.612, c = 6.600 Å), and is 6.8 Å thick, with its lowest 45% of atoms held and Si outermost. In rev-vdW-DF2 it had the lowest surface energy, by only 0.7%, of 24 endings of 6 low-index faces that aren't polar, each in its smallest cell, at chemical potentials midway between those of the film's equilibria with its two neighbouring solids. In rev-vdW-DF2's tests of this slab with Cl, CO and an adatom, a finer k-mesh than the energies' moved an energy of adsorption by up to 0.02 eV (1.5%), a wider cell (where the site was the same) by 0.02 eV (1.3%), and more held layers by 0.03 eV (2.0%), where the percentages are of those energies' mean size. The solid MoSi2 of a cycle's reactions is the usual form, against which this one's static energy is +0.028 eV an atom in rev-vdW-DF2. The film is taken to be this form of the crystal, though it may grow in another, or be amorphous.", "method": "Plane-wave PAW DFT in our DFT code. rev-vdW-DF2 made the structures and vibrations, from starts that learned potentials proposed, and r²SCAN+rVV10, optB88-vdW and RPBE are single points on those structures. optB88-vdW is close kin to rev-vdW-DF2, so their agreement shows little, and RPBE has no dispersion, so it binds large fragments too weakly. A star marks what is adsorbed. Each fragment is alone in its cell on a clean face, where a film that grows is crowded and rough. Energies are electronic, with no zero-point energy unless they say so. The slab is Mo18Si42, with its lowest 27 atoms held, in a cell of 1.07 nm² by 25 Å, with a dipole correction. Its k-mesh is 2×2 shifted for structures and 3×3 for energies, which are extrapolated from a Gaussian smearing of 0.2 eV. Each energy had a search for lower electronic states. rev-vdW-DF2's also tested for a magnet, and the other methods have spin only where it found one. Wavenumbers are with the slab held still, so by the reduced mass the stretch of a bond to one of its atoms is too low, by up to about half where that atom is much the lighter. Reactants and products are each at their lowest found, and apart, from runs that aren't among those timed here. For a metal complex that any cycle doses, a whole silane, H2, O2, O3 and N2O, that is only among the forms in which it lands from the gas. Free molecules and solids were relaxed in rev-vdW-DF2 too, in cells and meshes of their own, and each method has one cutoff for them and the slab. Atoms count as bonded within 1.22 times the sum of their covalent radii plus 0.1 Å, and hollows of different stacking aren't told apart.", "search": "The learned potential PET-MAD began 18 scans and 40 guesses with the bonds half made, and refined the lowest, which it also tried at 24 other places. Another learned potential climbed from 32 copies of the lowest tops. DFT tried 3 of the lowest paths, and a lower one may exist. Moves between sites and conformers are taken to be faster than the step. One calculator jumped between all these structures, which is the likely cause of any warning on its trajectory's energy.", "known_errors": ["Against 15 barriers of small molecules on Ru, Rh, Ir and NiAl, derived from measurements (three are those of functionals that match molecular beams, one of them RPBE), the mean absolute error was 0.41 eV (46% of the mean size) in rev-vdW-DF2, 0.50 (55%) in r²SCAN+rVV10, 0.35 (39%) in optB88-vdW and 0.16 (18%) in RPBE. On average rev-vdW-DF2 put the 7 from the gas 0.56 eV (77%) too low, the 5 splittings on the surface 0.29 eV (31%) too low and the 3 recombinations 0.28 eV (22%) too high. In rev-vdW-DF2, 29 differences between them of over 0.2 eV (0.87 on average) were 58% off, and 86% had the right sign. So rev-vdW-DF2 missed our pass mark (0.2 eV and 25%, with differences under 50% off and 85% right in sign). RPBE met it. Trends between faces are barely tested. No measured case had a halogen, a precursor or a large ligand, or was on Mo or a silicide.", "A random 162 steps were searched again on PET-MAD alone, about three times as hard and from another seed. In rev-vdW-DF2 its top was over 0.1 eV lower (about 14% of a typical barrier) in 24, and that much higher in 11. Only 10 of the lower ones were converged saddles that lead to the products, and those were at most 0.5 eV lower.", "As a test of the program alone, VASP made r²SCAN+rVV10 single points on the same structures for 1099 steps of smaller fragments without spin. Its barriers differed from our DFT code's by a mean 0.004 eV (0.6% of their mean size), and by at most 0.03."], "outcome": "The top is a saddle that was converged on DFT's forces, with a negative curvature along its mode. DFT relaxations from its two sides gave the structures before and after it. Those could stop at 0.05 eV/Å, so either may be a shelf and no true minimum.", "top_above_the_reactants_eV": {"rev-vdW-DF2": 0.94, "r²SCAN+rVV10": 1.03, "optB88-vdW": 1.0, "RPBE": 1.12, "range": "0.18 eV, 18% of their mean size (0.09 eV without RPBE)"}, "top_above_the_free_molecule_eV": {"rev-vdW-DF2": 0.38, "r²SCAN+rVV10": 0.46, "optB88-vdW": 0.35, "RPBE": 1.26, "range": "0.91 eV, 149% of their mean size (0.11 eV without RPBE)", "signs": "agree"}, "reaction_energy_eV": {"rev-vdW-DF2": -1.12, "r²SCAN+rVV10": -1.24, "optB88-vdW": -0.99, "RPBE": -0.46, "range": "0.78 eV, 82% of their mean size (0.25 eV without RPBE)", "signs": "agree"}, "rates": {"about": "By transition-state theory, at kT/h over the highest in free energy of the top and the two sides, with no tunnelling, diffusion or count of equivalent paths. Where two fragments meet, a constant is per site, and is to be multiplied by both coverages. The adsorbate's atoms vibrate harmonically on a rigid slab, with imaginary modes and those under 50 cm⁻¹ raised to that, which understates the entropy of what is loosely bound.", "°C": [200, 300, 400], "forward": {"rev-vdW-DF2_zero_point_change_to_the_top_eV": -0.01, "rev-vdW-DF2_prefactor_over_the_top_at_300_°C_per_s": "9.1e+11", "log10_rate_constant_per_s": {"rev-vdW-DF2": [2.1, 3.8, 5.0], "r²SCAN+rVV10": [1.1, 3.0, 4.3], "optB88-vdW": [1.4, 3.2, 4.5], "RPBE": [0.2, 2.2, 3.7], "range": [1.9, 1.6, 1.3], "range_without_RPBE": [1.0, 0.8, 0.7]}}, "backward": {"rev-vdW-DF2_zero_point_change_to_the_top_eV": -0.01, "rev-vdW-DF2_prefactor_over_the_top_at_300_°C_per_s": "2.7e+13", "log10_rate_constant_per_s": {"rev-vdW-DF2": [-8.4, -4.6, -1.9], "r²SCAN+rVV10": [-10.6, -6.4, -3.4], "optB88-vdW": [-7.7, -4.0, -1.4], "RPBE": [-3.2, -0.3, 1.8], "range": [7.4, 6.1, 5.2], "range_without_RPBE": [2.9, 2.4, 2.0]}}, "from_the_gas": {"about": "Of an ideal gas that is trapped at every collision, and then either leaves or takes this step, on 15 sites a nm².", "collisions_per_site_and_s_at_10_Pa": [6600.0, 6000.0, 5500.0], "log10_chance_per_collision": {"rev-vdW-DF2": [-9.3, -8.4, -7.8], "r²SCAN+rVV10": [-10.2, -9.1, -8.4], "optB88-vdW": [-8.9, -8.1, -7.5], "RPBE": [-18.6, -16.1, -14.3], "range": [9.7, 8.0, 6.8], "range_without_RPBE": [1.3, 1.0, 0.9]}}}, "in_rev-vdW-DF2": {"apart": {"SiCl3OH*": "no bond to the slab", "Cl*": "Cl to 1 Mo and 1 Si", "SiCl2OH*": "O to 1 Si; Si to 1 Mo and 1 Si"}, "along_the_path": {"before": {"eV_against_the_top_on_the_structures_mesh": -0.81, "parting_Si3–Cl4_Å": 2.06, "bonded": "no bond to the slab"}, "top": {"eV_against_the_top_on_the_structures_mesh": 0.0, "parting_Si3–Cl4_Å": 2.36, "bonded": "Si to 1 Si; Cl to 1 Si"}, "after": {"eV_against_the_top_on_the_structures_mesh": -1.24, "parting_Si3–Cl4_Å": 3.74, "bonded": "Si to 1 Si; Cl to 1 Si"}}, "at_the_top": {"bonds_to_the_slab_Å": {"Si3–Si(s)": [2.69], "Cl4–Si(s)": [2.36]}, "own_bonds_Å": {"O1–H2": 0.98, "O1–Si3": 1.65, "Si3–Cl4": 2.36, "Si3–Cl5": 2.08, "Si3–Cl6": 2.07}, "bader_charge_e": -0.3, "bader_charges_e": {"O1": -1.36, "H2": 0.56, "Si3": 2.59, "Cl4": -0.66, "Cl5": -0.7, "Cl6": -0.73}, "work_function_eV": {"clean": 5.07, "with_it": 5.7}, "largest_move_of_a_slab_atom_Å": 0.14, "wavenumbers_cm-1": "103i 21 32 44 72 93 147 175 178 236 264 310 394 453 505 821 885 3595", "structure_Å": "O1 0.00 0.00 2.68; H2 0.06 -0.59 1.91; Si3 0.83 1.42 2.63; Cl4 0.07 3.50 1.82; Cl5 0.23 2.09 4.50; Cl6 2.89 1.49 2.84; Si(s) 1.02 1.08 -0.03; Si(s) -0.14 3.43 -0.52"}}, "notes": ["SiCl3OH* is taken as it lands from the gas, with no full bond from its Si to the slab. A form with one may be much lower, and may be the one in which it lands on another face.", "In RPBE the reactant lies above the free molecule at this structure, so that method's rates here mean little."], "run_times": ["a search for a fragment's poses with the learned potential PET-MAD (66 atoms): 512 s on 16 vCPUs (Intel Xeon).", "a search for a step's saddles with the learned potential PET-MAD (66 atoms): 1,091 s on 16 vCPUs (Intel Xeon).", "rev-vdW-DF2 search for a saddle and its ends in our DFT code, with the learned potential PET-MAD choosing the steps, 2 runs (66 atoms): 288 to 3,602 s each on 16 vCPUs (AMD EPYC, Intel Xeon).", "rev-vdW-DF2 relaxation of a slab in our DFT code (60 atoms): 35 s on 16 vCPUs (Intel Xeon).", "rev-vdW-DF2 single point on a slab in our DFT code, with a search for lower electronic states, 3 runs (60 to 66 atoms): 21 to 159 s each on 16 vCPUs (AMD EPYC, Intel Xeon).", "r²SCAN+rVV10 single point on a slab in our DFT code, with a search for lower electronic states, 2 runs (60 to 66 atoms): 94 to 154 s each on 16 vCPUs (Intel Xeon).", "optB88-vdW single point on a slab in our DFT code, with a search for lower electronic states, 2 runs (60 to 66 atoms): 38 to 43 s each on 16 vCPUs (Intel Xeon).", "RPBE single point on a slab in our DFT code, with a search for lower electronic states, 2 runs (60 to 66 atoms): 33 to 66 s each on 16 vCPUs (Intel Xeon).", "searches for saddles and their ends with a learned potential, and not DFT (66 atoms): 29 s on one shared H100.", "rev-vdW-DF2 force constants of an adsorbate by finite differences in our DFT code (66 atoms): 710 s on 16 vCPUs (Intel Xeon)."]}